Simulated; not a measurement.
{"formula": "Y4N2S3", "space_group": "Pnnm", "property": "point defect", "of": {"defect": "interstitial H"}, "method": {"name": "DD-RSH-CAM supercell at one k-point, with the atoms held where r²SCAN left them after a search in PBEsol, and corrected for its size", "program": "VASP 6.6.1, with our DFT code for the band gap and the permittivities, and pydefect 0.10.1 for the correction", "known_error": "Hydrogen's levels were 0.13 eV from measured ones on average in eight semiconductors."}, "notes": ["Charges from +1 to −1 were calculated, in a supercell of 72 atoms whose images lie 10.1 Å apart. There, at one mean-value k-point, away from Γ, VASP relaxed twelve defect structures with PBEsol, and then, with r²SCAN, the best at each charge that the defect held. A relaxation stops, often at its first step in the second functional, once it is predicted to gain under 4 meV more in the first or 8 meV in the second, and that gain is counted. One that runs out of steps may have up to 50 meV left. The size correction (after Kumagai and Oba) uses a static permittivity of 14.9 to 16.5 by axis.", "Only its likeliest places were calculated, so a lower one may have been missed. Only the nearest neighbours are listed, so longer bonds may be left out.", "The remaining notes are on the crystal's structure and ground state.", "The gap in r²SCAN is typically 20 to 30% too narrow, by our tests."], "structure": {"cell": {"a": 6.567, "b": 14.654, "c": 3.807}, "sites": [["Y", "4g", 0.213, 0.4366, 0], ["Y", "4g", 0.2849, 0.1552, 0], ["N", "4g", 0.1231, 0.5835, 0], ["S", "2a", 0, 0, 0], ["S", "4g", 0.2974, 0.7972, 0]], "relaxed_in": "r²SCAN", "starting_structure": "a calculated one from the Materials Project"}, "values": {"host_band_gap_eV": 2.54, "stable_charges": [1, -1], "further_charges_may_be_stable": true, "transition_levels": [{"charges": "+1/-1", "above_valence_band_eV": 2.26, "below_conduction_band_eV": 0.28}]}, "ground_state": {"method": "r²SCAN", "program": "our DFT code", "energy_above_hull_meV_per_atom": 42, "magnetic_order": "none"}, "notes_on_the_results": {"notes": ["VASP then ran DD-RSH-CAM on three of the defect's structures and on the perfect cell, with the atoms held. Those are the states that were stable in r²SCAN or might become so, and the hybrid hasn't tested any other charge. The valence-band top is the perfect cell's highest level, moved by r²SCAN's step from its k-point to the true top, and the gap of 2.5 eV is DD-RSH-CAM's by our DFT code. DD-RSH-CAM's share of exact exchange falls from 100% at short range to 16% at long range, which is the inverse of the crystal's electronic permittivity, and is half way between at 0.4 Å.", "As the Fermi level rises through the gap, the defect's charge goes from +1 to −1. (+1/−1) lies 2.26 eV above the valence-band top and 0.28 eV below the conduction-band bottom. It takes more than one electron at once, but there the charge 0 lies 0.02 eV higher, so near that a negative U isn't shown.", "Counting from the valence-band top, the study from r²SCAN's energies, in HSE06's gap of 2.1 eV, has (+1/−1) at 1.91 eV. That puts (+1/−1) 0.22 eV below HSE06's conduction-band bottom.", "At a charge of +1, it has 1 N at 1.03 Å. At a charge of −1, it has 4 Y at 2.20 to 2.61 Å and 4 N at 2.55 Å.", "The remaining notes are on the crystal's structure and ground state.", "The crystal lies 42 meV per atom above another structure of this formula, one from the Materials Project in space group C2/m."]}, "run_times": {"this_property": ["Our DFT code, r²SCAN DFPT permittivity and Born charges with their ground state (18 atoms, 40 k-points, further k-points of its own for the field's response): 42 s on 16 vCPUs (Intel Xeon).", "Our DFT code, RPA@r²SCAN dielectric matrix at one q-point with its ground state (18 atoms, 2 k-points, 1,528 empty bands, 150 eV screening cutoff): 55 s on 16 vCPUs (Intel Xeon).", "Our DFT code, DD-RSH-CAM single point (18 atoms, 40 k-points): 2.2 min on 16 vCPUs (Intel Xeon).", "Our DFT code, DD-RSH-CAM's screened stand-in single point with band energies (18 atoms, 40 k-points, bands at 3 k-points): 4.2 min on 16 vCPUs (Intel Xeon).", "Our DFT code, r²SCAN single point (18 atoms, 24 k-points): 20 s on 4 vCPUs (Intel Xeon).", "Our DFT code, HSE06 single point with band energies (18 atoms, 40 k-points, bands at 3 k-points): 3.3 min on 16 vCPUs (Intel Xeon).", "Our DFT code, r²SCAN single point with band energies (18 atoms, 64 k-points, bands at 4 k-points): 29 s on 4 vCPUs (Intel Xeon).", "Our DFT code, r²SCAN DFPT Γ-point phonons, permittivity and Born charges with their ground state (18 atoms, 40 k-points, further k-points of its own for the field's response): 53 s on 16 vCPUs (Intel Xeon).", "pydefect, finite-size charge corrections, 14 runs: 2 to 3 s each on 4 vCPUs, summing to 30 s.", "Its runs, timed or not, include those on the perfect crystal, and the semilocal search for the defect's structures."]}}